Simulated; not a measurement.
{"formula": "Ba3MgW2O9", "space_group": "C2", "property": "infrared spectrum", "method": {"name": "r²SCAN+U (U = 3 eV on W), from the harmonic vibrations at Γ and the Born charges, with those charges from Berry phases, and with the electronic permittivity in HSE06", "program": "dft", "known_error": "In our tests of r²SCAN on 200 measured infrared and Raman lines of 41 crystals, half of the frequencies were within 1.6% and nine in ten within 7%, soft ones worst, but no intensity was compared with a measurement; none of those tests was on a magnet."}, "notes": ["In our tests HSE06's electronic permittivity was 5% below the measured one in MnO, and 7 to 25% below PBEsol+U's in four oxides.", "By symmetry, the optical modes are 20A + 22B, seen in both Raman and infrared spectra.", "Only a few kinds of bond are examined in naming a mode's motion, so it may also stretch others.", "The lines are at their harmonic, transverse frequencies. Stability away from Γ wasn't calculated. Intensities are areas, averaged over directions and for a mole of the formula as it's written. A relative one has the largest as 100. Brackets give the direction of the field that is absorbed. Only the main shares of the kinetic energy are given.", "The values leave out spin–orbit coupling.", "The remaining notes are on the crystal's structure and ground state.", "The gap in r²SCAN+U may be too narrow, but a U on Mo or W can also open a gap in a crystal that is really a metal.", "The magnetic orders were compared without spin–orbit coupling, which is strong on W, and can change which is lowest.", "r²SCAN+U can choose the wrong magnetic order, or give one to a crystal that really has none.", "A U can give moments to a compound with one d electron that really has none, as it does the metal SrVO₃, and VO₂, whose ions really pair.", "With a U, an order of the d orbitals can distort a crystal far more than it really does."], "caution": "Some of these results are doubtful; see the notes after them.", "structure": {"cell": {"a": 10.052, "b": 5.722, "c": 7.056, "beta": 90.91}, "sites": [["Ba", "2a", 0, 0, 0], ["Ba", "4c", 0.1667, 0.4935, 0.3391], ["Mg", "2b", 0, 0.9993, 0.5], ["W", "4c", 0.1658, 0.4955, 0.8272], ["O", "2a", 0, 0.4971, 0], ["O", "4c", 0.0864, 0.2503, 0.6745], ["O", "4c", 0.0872, 0.7345, 0.6806], ["O", "4c", 0.1725, 0.9902, 0.3271], ["O", "4c", 0.2472, 0.2667, 0.0014]], "relaxed_in": "r²SCAN+U (U = 3 eV on W)", "starting_structure": "a calculated one from the Alexandria database"}, "values": {"infrared_active_lines": 42, "strongest_line_cm-1": 281, "its_intensity_km_per_mol": 1768, "total_intensity_km_per_mol": 15840, "highest_polar_longitudinal_frequency_cm-1": 789, "lines": [{"frequency_cm-1": 101, "symmetry": "B (⊥ b)", "relative_intensity": 0, "raman_active": true, "kinetic_energy": "Ba 90%"}, {"frequency_cm-1": 103, "symmetry": "A (∥ b)", "relative_intensity": 0, "raman_active": true, "kinetic_energy": "Ba 85%"}, {"frequency_cm-1": 104, "symmetry": "B (⊥ b)", "relative_intensity": 0, "raman_active": true, "kinetic_energy": "Ba 88%"}, {"frequency_cm-1": 105, "symmetry": "A (∥ b)", "relative_intensity": 1, "raman_active": true, "kinetic_energy": "Ba 86%"}, {"frequency_cm-1": 109, "symmetry": "B (⊥ b)", "relative_intensity": 0, "raman_active": true, "kinetic_energy": "Ba 89%"}, {"frequency_cm-1": 111, "symmetry": "A (∥ b)", "relative_intensity": 0, "raman_active": true, "kinetic_energy": "Ba 90%"}, {"frequency_cm-1": 133, "symmetry": "B (⊥ b)", "relative_intensity": 19, "raman_active": true, "kinetic_energy": "Ba 64%, W 23%"}, {"frequency_cm-1": 133, "symmetry": "A (∥ b)", "relative_intensity": 17, "raman_active": true, "kinetic_energy": "Ba 64%, W 25%"}, {"frequency_cm-1": 140, "symmetry": "B (⊥ b)", "relative_intensity": 18, "raman_active": true, "kinetic_energy": "Ba 59%, W 27%"}, {"frequency_cm-1": 156, "symmetry": "B (⊥ b)", "relative_intensity": 0, "raman_active": true, "kinetic_energy": "W 50%, O 36%"}, {"frequency_cm-1": 157, "symmetry": "A (∥ b)", "relative_intensity": 0, "raman_active": true, "kinetic_energy": "W 49%, O 37%"}, {"frequency_cm-1": 175, "symmetry": "A (∥ b)", "relative_intensity": 0, "raman_active": true, "kinetic_energy": "O 96%"}, {"frequency_cm-1": 185, "symmetry": "B (⊥ b)", "relative_intensity": 2, "raman_active": true, "kinetic_energy": "O 93%"}, {"frequency_cm-1": 185, "symmetry": "A (∥ b)", "relative_intensity": 1, "raman_active": true, "kinetic_energy": "O 95%"}, {"frequency_cm-1": 194, "symmetry": "B (⊥ b)", "relative_intensity": 6, "raman_active": true, "kinetic_energy": "O 99%"}, {"frequency_cm-1": 198, "symmetry": "A (∥ b)", "relative_intensity": 6, "raman_active": true, "kinetic_energy": "W 74%"}, {"frequency_cm-1": 251, "symmetry": "A (∥ b)", "relative_intensity": 89, "raman_active": true, "kinetic_energy": "O 83%, W 16%"}, {"frequency_cm-1": 259, "symmetry": "B (⊥ b)", "relative_intensity": 20, "raman_active": true, "kinetic_energy": "O 71%, W 24%"}, {"frequency_cm-1": 268, "symmetry": "A (∥ b)", "relative_intensity": 0, "raman_active": true, "kinetic_energy": "O 73%, W 26%"}, {"frequency_cm-1": 270, "symmetry": "B (⊥ b)", "relative_intensity": 45, "raman_active": true, "kinetic_energy": "O 91%"}, {"frequency_cm-1": 281, "symmetry": "B (⊥ b)", "relative_intensity": 100, "raman_active": true, "kinetic_energy": "Mg 58%, O 35%"}, {"frequency_cm-1": 291, "symmetry": "B (⊥ b)", "relative_intensity": 62, "raman_active": true, "kinetic_energy": "O 61%, Mg 22%"}, {"frequency_cm-1": 299, "symmetry": "A (∥ b)", "relative_intensity": 36, "raman_active": true, "kinetic_energy": "O 92%"}, {"frequency_cm-1": 307, "symmetry": "B (⊥ b)", "relative_intensity": 81, "raman_active": true, "kinetic_energy": "Mg 48%, O 44%"}, {"frequency_cm-1": 309, "symmetry": "A (∥ b)", "relative_intensity": 48, "raman_active": true, "kinetic_energy": "O 79%, Mg 18%"}, {"frequency_cm-1": 317, "symmetry": "A (∥ b)", "relative_intensity": 9, "raman_active": true, "kinetic_energy": "Mg 69%, O 27%"}, {"frequency_cm-1": 319, "symmetry": "B (⊥ b)", "relative_intensity": 36, "raman_active": true, "kinetic_energy": "O 44%, Mg 39%, W 16%"}, {"frequency_cm-1": 346, "symmetry": "B (⊥ b)", "relative_intensity": 5, "raman_active": true, "kinetic_energy": "O 95%"}, {"frequency_cm-1": 349, "symmetry": "A (∥ b)", "relative_intensity": 0, "raman_active": true, "kinetic_energy": "O 94%"}, {"frequency_cm-1": 365, "symmetry": "A (∥ b)", "relative_intensity": 0, "raman_active": true, "kinetic_energy": "O 94%"}, {"frequency_cm-1": 378, "symmetry": "B (⊥ b)", "relative_intensity": 6, "raman_active": true, "kinetic_energy": "O 94%"}, {"frequency_cm-1": 397, "symmetry": "B (⊥ b)", "relative_intensity": 2, "raman_active": true, "kinetic_energy": "O 93%"}, {"frequency_cm-1": 406, "symmetry": "A (∥ b)", "relative_intensity": 0, "raman_active": true, "kinetic_energy": "O 95%"}, {"frequency_cm-1": 529, "symmetry": "B (⊥ b)", "relative_intensity": 73, "raman_active": true, "kinetic_energy": "O 98%", "motion": "stretches W–O"}, {"frequency_cm-1": 545, "symmetry": "A (∥ b)", "relative_intensity": 28, "raman_active": true, "kinetic_energy": "O 98%", "motion": "stretches W–O"}, {"frequency_cm-1": 562, "symmetry": "A (∥ b)", "relative_intensity": 31, "raman_active": true, "kinetic_energy": "O 96%", "motion": "stretches W–O"}, {"frequency_cm-1": 578, "symmetry": "B (⊥ b)", "relative_intensity": 58, "raman_active": true, "kinetic_energy": "O 97%", "motion": "stretches W–O"}, {"frequency_cm-1": 601, "symmetry": "B (⊥ b)", "relative_intensity": 18, "raman_active": true, "kinetic_energy": "O 93%", "motion": "stretches W–O"}, {"frequency_cm-1": 620, "symmetry": "B (⊥ b)", "relative_intensity": 23, "raman_active": true, "kinetic_energy": "O 98%", "motion": "stretches W–O"}, {"frequency_cm-1": 644, "symmetry": "A (∥ b)", "relative_intensity": 43, "raman_active": true, "kinetic_energy": "O 96%", "motion": "stretches W–O"}, {"frequency_cm-1": 769, "symmetry": "B (⊥ b)", "relative_intensity": 8, "raman_active": true, "kinetic_energy": "O 100%", "motion": "stretches W–O"}, {"frequency_cm-1": 789, "symmetry": "A (∥ b)", "relative_intensity": 0, "raman_active": true, "kinetic_energy": "O 97%", "motion": "stretches W–O"}]}, "ground_state": {"method": "r²SCAN+U", "program": "dft", "energy_above_hull_meV_per_atom": 43, "magnetic_order": "antiferromagnetic"}, "notes_on_the_results": {"notes": ["The second strongest line, at 251 cm⁻¹, is 89% as strong as the strongest, so a small error could make them change places.", "The Born charges, as means over directions and each element's atoms, are 2.81 for Ba, 2.95 for Mg, 5.98 for W and −2.59 for O. A line's dipole needn't follow from the mean Born charges, since their principal values run from 1.94 to 3.29 for Ba and from −4.68 to −1.44 for O.", "The remaining notes are on the crystal's structure and ground state.", "The crystal's relaxation began in space group P-3m1 with 15 atoms in the primitive cell, and didn't keep that symmetry.", "The lowest calculated mixture of competing phases rests on the fitted energy of W, with which that metal's compounds are usually off by 0.1 eV for each of its atoms, and seldom by over 0.3. Alloys and other metal-rich compounds of W are left out in r²SCAN+U, and one of them might lower the mixture."]}, "run_times": {"this_property": ["r²SCAN+U finite-difference Γ-point phonons with their ground state (30 atoms, 60 k-points, spin-polarised): 87 min on 16 vCPUs (Intel Xeon).", "r²SCAN+U single point with Berry-phase polarisation, 46 runs (30 atoms, 168 k-points, spin-polarised): 93 s to 8.5 min each on 16 vCPUs, summing to 3.0 h.", "HSE06 single point (30 atoms, 18 k-points, spin-polarised): 17 min on 16 vCPUs (Intel Xeon).", "HSE06 DFPT permittivity and Born charges with their ground state (30 atoms, 18 k-points, further k-points of its own for the field's response, spin-polarised): 24 min on 32 vCPUs (Intel Xeon).", "Together these used 89 vCPU-hours."]}}